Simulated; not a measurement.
{"defect": "Ga in place of Si", "place": "1.3 Å into the amorphous SiO₂ from interface 1, strained Si₀.₇₅Ge₀.₂₅(001) under SiO₂", "stack": "SiO₂ on strained Si₀.₇₅Ge₀.₂₅(001)", "series": ["an impurity on one Si site of amorphous SiO₂ (at atom Si131) in a stack of SiO₂ on strained Si₀.₇₅Ge₀.₂₅(001), by its element"], "model": "The clean cell has 208 atoms and is 10.9 × 10.9 Å in the plane. It repeats 18 Å of Si₀.₇₅Ge₀.₂₅ and 12 Å of amorphous SiO₂, with no vacuum. In the plane the Si₀.₇₅Ge₀.₂₅ has r²SCAN's lattice constant of Si (a = 5.444 Å). The alloy is ordered, but its atoms that bond to the film's anions are all Si, and so are those that bear H. Its band edges are those of a 16-atom cell of another order, which in r²SCAN lay within 0.06 eV (about 10% of the gap) of the mean of six random 64-atom ones. The film is one small, fully bonded network of about 2.2 g/cm³, which stands in for the glass. The channel's atoms with one, two and three bonds to O number 2, 5 and 2 at interface 1, and 2, 5 and 0 at interface 2. The cell has the bonds of a model of SiO₂ on Si(001). That is one of 48 networks that were annealed by switching bonds under a model of springs, with six H atoms on chosen sorts of site. The learned potential PET-MAD relaxed the lowest, and r²SCAN chose among eight for a low energy, a clean gap, a small field in the channel and a usual density. The cell was aged until 47 anneals and pushes with PET-MAD proposed nothing that r²SCAN put 0.01 eV lower. r²SCAN then relaxed its atoms and its period. A real interface has many local structures, and this is only one. The disorder of so small a cell leaves a built-in field of about 0.5 V/nm in the film, in HSE06, which shifts its levels with depth. The alloy's order has two planes of pure Si and two of half Ge in turn, which a trend with depth will follow. The three planes beside interface 2 have no Ge.", "method": "Plane-wave PAW DFT in our DFT code, with waves that fade out about a cutoff of 510 eV and end at 561, the one k-point (¼, ¼, ¼) and 0.01 eV of Gaussian smearing. The meta-GGA r²SCAN and the screened hybrid HSE06 each relaxed all the atoms, at a fixed lattice. The learned potential PET-MAD, which knows no charge, relaxed 44 starts near this site and proposed 8 forms. Rough neutral single points, and then the relaxed states' orbitals, suggested which charges could be stable with the Fermi level between about -1.6 and 2.5 eV on HSE06's scale below. No charge past ±4 was tried, nor past ±2 in a cell that differs from the clean one only by an O atom or an added H. r²SCAN relaxed the likeliest forms, and some that were built by rule, with the charge 0 or −1. In each charge that it held, it also relaxed any new form among the lowest two that another learned potential found from those forms and 32 or more distortions. That search had two rounds, whose starts and forms are counted together, repeats included. The second had more and other distortions, and handed up to twice as many forms to r²SCAN. HSE06 relaxed the lowest of them and further starts, with the charge 0 or −1. Each charge's lowest state was then solved again, in every functional, with a free spin and a search for lower electronic states. A charge counts only if it stays at the defect. Its periodic images are removed by this study's own solution of Komsa and Pasquarello's model, with a Gaussian charge and a fitted dipole between layers of calculated permittivity, lined up at the far atoms. As a check, HSE06 relaxed each state again in a cell of twice the area, without that search. A layer's band edges are calculated apart, in the same functional on a k-mesh, and lined up by the potential at its inner atoms. They are the bulk material's, and lack a thin layer's confinement, though a monolayer's are those of the lone sheet. A crystal's have r²SCAN's shift from spin–orbit coupling, which nothing else has, and a glass's lie in the tails of its bands. No energy has vibrations or temperature.", "known_errors": "Against 10 measured levels of dangling bonds at Si and SiC under SiO₂, HSE06 was 0.58 eV off on average (28% of the gap). That failed our check, as it did no better between like cases than predicting no change. On Si its +1/0 levels were on average 0.31 eV too low (28%), and its 0/−1 levels 0.13 eV too high (12%). On SiC those of a C adatom over a second-layer C, which may not be the measured centre, were 2.01 eV too high (62%). Against 46 measured levels of main-group defects in bulk crystals, placed in the middle of such stacks' channels, HSE06 gave a value for 43, and was 0.13 eV off on average (7% of the gap). That missed our marks, but beat predicting no change between like cases. Against 24 measured levels of transition metals placed likewise, HSE06 was 0.18 eV off on average (13% of the gap). That passed our check. Against 9 measured levels in insulators, which are less surely assigned, HSE06 gave a value for 7, and was 0.54 eV off on average (8% of the insulator's calculated gap), mostly too low. That missed our marks, but beat predicting no change between like cases. Against 36 measured valence offsets at insulators, HSE06 was 0.73 eV off on average (36% of their size), mostly too low. That missed our marks, but beat predicting no change between like cases. HSE06's isotropic hyperfine couplings were a median of 22% from 9 measured ones. That missed our marks, but beat predicting no change between like cases. A 4×4 k-mesh moved r²SCAN's formation energies of seven defects by up to 0.03 eV (about 1%) in a stack on Si that is 12 Å wide, and a Si vacancy's by 0.18 eV (about 5%) in one of 11 Å. The search for forms had one round unless the method says two, and it can miss a lower one, above all in a glass. After one round, a harder search put some charge over 0.1 eV lower in r²SCAN in 18 of 70 random defects, by 0.55 eV on average (19% of those formation energies) and up to 1.3. After two, a third round did so in 8 of 50 others, by 0.47 eV on average (23% of those formation energies) and up to 1.0. A state with fewer than two unpaired electrons had our DFT code's light search for lower electronic states, and its standard one lowered none of 180 such states. In 139 defects, VASP's r²SCAN levels on the same structures differed by 0.02 eV on average (0.8% of the first layer's HSE06 gap).", "notes": ["None of the other charges that were tried gave HSE06 a deep level in that range. This cell can't show a shallow level.", "The defect may have further levels in its own layer's wider gap, since a charge whose orbital lies in the bands of Si₀.₇₅Ge₀.₂₅ can't be kept on it here."], "conventions": "Edges, levels and orbitals count from each functional's own valence edge of Si₀.₇₅Ge₀.₂₅, where that layer comes nearest to the defect. A formation energy has the Fermi level there, and exchanges atoms with α-Ga and Si. A solid element has its r²SCAN structure, a dense k-mesh, and no spin unless it's Cr, Mn, Fe, Co or Ni. A hybrid's energy for a metal is a doubtful zero, as the program often warned there of an unstable state, and its search lowered Co and Ni by 0.1 to 0.3 eV an atom. Atoms keep their numbers in the clean stack. The near atoms' places count from the defect's centre, with z across the layers. Each is at its periodic image nearest that, so a bond may cross the cell's edge. An IAO charge is an atom's charge in our DFT code's intrinsic atomic orbitals.", "the_site_in_the_clean_stack_in_HSE06": {"atoms": [{"atom": "Si131", "bonds_angstrom": ["O 1.610", "O 1.615", "O 1.623", "O 1.629"], "bond_angles_degrees": [106.8, 107.3, 109.0, 110.2, 111.5, 112.0], "iao_charge": 1.83}]}, "band_edges_eV": {"HSE06": {"Si₀.₇₅Ge₀.₂₅": {"valence": 0.0, "conduction": 0.91}, "amorphous SiO₂": {"valence": -3.83, "conduction": 3.65}}, "HISS": {"Si₀.₇₅Ge₀.₂₅": {"valence": 0.0, "conduction": 1.17}, "amorphous SiO₂": {"valence": -4.35, "conduction": 4.2}}, "TASK": {"Si₀.₇₅Ge₀.₂₅": {"valence": 0.0, "conduction": 0.84}, "amorphous SiO₂": {"valence": -3.64, "conduction": 4.85}}, "r²SCAN": {"Si₀.₇₅Ge₀.₂₅": {"valence": 0.0, "conduction": 0.57}, "amorphous SiO₂": {"valence": -3.22, "conduction": 3.14}}, "G₀W₀ from HSE06, in the bulk crystal, on HSE06's scale, with no like correction to the defect's levels": {"known_error": "G₀W₀'s edges aren't shown to be better than the hybrids'. It has no vertex terms or vibrations, its gap of Si is 1.41 eV, or 26% over the 1.12 measured at room temperature, and a start from r²SCAN made seven crystals' gaps 6 to 15% narrower.", "Si₀.₇₅Ge₀.₂₅": {"valence": -0.55, "conduction": 0.63}}}, "lowest held charges as the Fermi level rises through the gap of Si₀.₇₅Ge₀.₂₅": {"HSE06": ["−1"], "HISS": ["−1"], "TASK": ["−1"], "r²SCAN": ["−1"]}, "charge_states": [{"charge": "−1", "formation_energy_eV": {"HSE06": 3.22, "HISS": 3.56, "r²SCAN": 2.94}, "in_HSE06": {"net_spin_moment_mu_B": 0, "atoms": [{"atom": "Ga209", "bonds_angstrom": {"O190": 1.8, "O204": 1.807, "O196": 1.827, "O191": 1.829}, "bond_angles_degrees": [105.9, 106.9, 107.3, 109.3, 111.5, 115.5], "iao_charge": 1.21}], "new_bonds_angstrom": {"O190–Ga209": 1.8, "O191–Ga209": 1.83, "O196–Ga209": 1.83, "O204–Ga209": 1.81}, "largest_move_of_a_host_atom_angstrom": {"within 5 Å": 0.35, "beyond": 0.2}, "included_correction_for_periodic_images_eV": 0.1, "near_atoms_angstrom": {"Ga209": [0.0, 0.0, 0.0], "O190": [1.54, -0.34, -0.87], "O204": [0.48, 0.51, 1.67], "O196": [-0.77, 1.45, -0.8], "O191": [-1.08, -1.47, -0.1], "Si134": [0.29, 1.86, 2.46], "Si125": [-2.64, -1.72, 0.11], "Si99": [2.07, -1.06, -2.17], "Si104": [-1.28, 2.11, -2.15], "O179": [-1.31, 2.15, 2.67], "O201": [-2.97, -1.38, 1.68], "O192": [0.92, 3.21, 1.79], "O166": [1.79, -2.62, 2.34], "H109": [-1.09, -3.72, -0.98], "O183": [3.27, -0.34, 2.43], "Ge91": [0.42, -2.23, -3.44], "Ge103": [-3.71, -0.51, -1.76]}}, "change of HSE06's formation energy in a cell of twice the area, eV": 0.0, "higher_forms_without_the_electronic_search": {"HSE06": [{"eV_higher": 0.18, "net_spin_moment_mu_B": 0, "new_bonds_angstrom": {"Si89–O190": 1.61, "Si99–Ga209": 2.54, "Si104–O190": 1.62, "O191–Ga209": 1.86, "O196–Ga209": 1.87, "O204–Ga209": 1.84}, "broken_bonds_angstrom": {"Si89–Si104": 3.01, "Si99–O190": 3.92}}], "r²SCAN": [{"eV_higher": 0.13, "net_spin_moment_mu_B": 0, "new_bonds_angstrom": {"Si89–O190": 1.62, "Si99–Ga209": 2.53, "Si104–O190": 1.62, "O191–Ga209": 1.87, "O196–Ga209": 1.88, "O204–Ga209": 1.84}, "broken_bonds_angstrom": {"Si89–Si104": 3.02, "Si99–O190": 3.9}}, {"eV_higher": 0.53, "net_spin_moment_mu_B": 0, "new_bonds_angstrom": {"Si89–O196": 1.62, "Si104–Ga209": 2.49, "O190–Ga209": 1.85, "O191–Ga209": 1.86, "O204–Ga209": 1.84}, "broken_bonds_angstrom": {"Si89–Si104": 3.05}}, {"eV_higher": 0.85, "net_spin_moment_mu_B": 0, "new_bonds_angstrom": {"Si92–O190": 1.64, "Si99–Ga209": 2.4, "O191–Ga209": 1.85, "O196–Ga209": 1.89, "O204–Ga209": 1.83}, "broken_bonds_angstrom": {"Si92–Si99": 3.1}}]}}], "to_add_to_HSE06's_formation_energies_eV": {"with Si from amorphous SiO₂ that is in equilibrium with the element O": -8.58}, "charges_tried_and_not_held": {"HSE06": {"0": "a hole lay in the stack's own filled states, wholly or in part"}, "r²SCAN": {"0": "a hole lay in the stack's own filled states, wholly or in part"}}, "agreement_of_the_functionals": {"formation_energies_of_one_sign": "1 of 1"}, "run_times": ["r²SCAN relaxation in our DFT code (208 atoms): 37 s on 16 vCPUs (AMD EPYC).", "search of the defect's forms with the learned potential PET-MAD, 2 runs (208 atoms): 197 to 242 s each on 16 vCPUs (AMD EPYC, Intel Xeon).", "r²SCAN single point with a search for lower states in our DFT code (208 atoms): 97 s on 16 vCPUs (AMD EPYC).", "r²SCAN rough single points on the proposed forms in our DFT code, 2 runs (208 atoms): 98 to 115 s each on 16 vCPUs (AMD EPYC 9755).", "r²SCAN relaxation in our DFT code, 8 runs (208 atoms): 11 to 17 s each on one H100.", "relaxations with a learned potential, and not DFT, 2 runs (208 atoms): 5 to 9 s each on one shared H100.", "r²SCAN single point with a search for lower states in our DFT code (208 atoms): 11 s on one H100.", "HSE06 relaxation in our DFT code (208 atoms): 221 s on 16 vCPUs (AMD EPYC).", "HSE06 single point with a search for lower states in our DFT code, 2 runs (208 atoms): 30 to 34 s each on one H100.", "HSE06 relaxation in our DFT code, 4 runs (208 to 416 atoms): 17 to 41 s each on one H100.", "HISS single point with a search for lower states in our DFT code (208 atoms): 44 s on one H100.", "HISS single point with a search for lower states in our DFT code (208 atoms): 58 s on one H200.", "TASK single point with a search for lower states in our DFT code (208 atoms): 11 s on one H100.", "TASK single point with a search for lower states in our DFT code (208 atoms): 91 s on 16 vCPUs (AMD EPYC).", "HSE06 relaxation in our DFT code (416 atoms): 40 s on one H200."]}